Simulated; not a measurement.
{"material": "amorphous Be₀.₈Al₀.₂O₁.₁ on GaN", "family": "amorphous insulators on GaN and silicon carbide", "design": {"channel": "GaN", "host": "Be", "guest": "Al", "share": 0.2, "nitrogen": 0}, "what": "one periodic stack of amorphous Be₀.₈Al₀.₂O₁.₁ and GaN(0001), with two interfaces", "formula": "Al14Be56Ga120H18N120O86", "method": "Quenched from the melt with the learned potential PET-MAD, and partly relaxed in r²SCAN with the channel's inner planes held. The barriers use this stack's line-up, HSE06 edges for the channel, and dielectric-dependent PBE0 edges for the vibrating glass. The channel is two mirrored halves, whose backs are capped with hydrogen and face each other across a gap.", "check_against_measurements": {"summary": "Barriers for holes were compared with 18 photoemission values from three groups, mostly of simple oxides on GaN. A change of insulator within one group's values was 0.63 eV off, against 1.03 eV for predicting no change, but among the metal oxides alone it was hardly better than predicting no change. Barriers for electrons failed the same check (1.6 eV off, no better than no change), and oxynitrides, the interface's own dipole and the other properties are unchecked.", "properties": {"barrier for holes": {"bar": "missed, with an error in a change of 0.63 eV, where 0.5 was allowed and predicting no change gives 1.03", "least_change_taken_as_resolved": "0.65 eV"}}, "failed": {"barrier for electrons": "an error in a change of 1.63 eV, against a bar of 0.50 and 1.60 for predicting no change"}}, "known_limit": "Against 12 measured cases on GaN and SiC, ten of this method's conduction edges were within about 0.8 eV, as often high as low. MgO's was about 3 eV too low, and that of an oxide of Al and Ti 1.5 eV too high. So a change in the barrier for electrons between insulators was no better than predicting none.", "caveats": ["By our own rule, a cell is partly crystallised if its cations' strongest Bragg peak is over half a perfect crystal's. Glassy ones have 0.15 to 0.4 of it, and some lie between.", "The hybrid's gaps of these glasses can miss those of real films by about 2 eV either way. Silica's is 9.9 eV against a measured 8.9 (Afanas'ev and Stesmans, 2000), and MgO's barriers on GaN are 2.3 eV for holes and 0.1 for electrons, against a measured 1.2 and 2.8 (Supardan and colleagues, 2019)."], "quench_ps": 14.4, "partly_crystallised": false, "strongest_bragg_peak_of_the_cations": 0.196, "barriers_ev": {"electrons": 3.028, "holes": 1.818}, "r2scan_gap_at_one_k_point_ev": 2.216, "largest_force_left_ev_angstrom": 0.064, "structure_from_learned_potential": {"lattice_angstrom": [[9.567, 5.524, 0.0], [-9.567, 5.524, 0.0], [0.0, 0.0, 44.578]], "sites_fractional": [["Ga", 0.9989, 0.5021, 0.6301], ["Ga", 0.1764, 0.824, 0.6313], ["Ga", 0.0053, 0.991, 0.6292], ["Ga", 0.1721, 0.3303, 0.63], ["Ga", 0.339, 0.6629, 0.6276], ["Ga", 0.3361, 0.1626, 0.6293], ["Ga", 0.5023, 0.4978, 0.6281], ["Ga", 0.6703, 0.8382, 0.6293], ["Ga", 0.5093, 0.0005, 0.6285], ["Ga", 0.6709, 0.3316, 0.6265], ["Ga", 0.8291, 0.658, 0.6301], ["Ga", 0.8433, 0.1665, 0.6293], ["N", 0.1699, 0.6595, 0.6144], ["N", 0.3376, 0.9967, 0.6164], ["N", 0.1698, 0.1615, 0.6155], ["N", 0.3349, 0.4951, 0.6139], ["N", 0.5041, 0.8344, 0.6141], ["N", 0.5011, 0.3292, 0.6145], ["N", 0.6669, 0.6696, 0.6153], ["N", 0.8416, 0.9994, 0.6145], ["N", 0.6754, 0.1651, 0.6142], ["N", 0.8342, 0.4972, 0.6132], ["N", 0.0054, 0.8226, 0.6167], ["N", 0.0066, 0.3363, 0.6168], ["Ga", 0.1666, 0.6656, 0.5711], ["Ga", 0.3334, 0.9991, 0.5716], ["Ga", 0.1669, 0.166, 0.5714], ["Ga", 0.3332, 0.4992, 0.5707], ["Ga", 0.5009, 0.8336, 0.5707], ["Ga", 0.4998, 0.3328, 0.5708], ["Ga", 0.6669, 0.6676, 0.5714], ["Ga", 0.8343, 1.0, 0.5711], ["Ga", 0.6681, 0.1662, 0.5707], ["Ga", 0.8339, 0.5001, 0.5704], ["Ga", 0.0007, 0.8312, 0.572], ["Ga", 0.001, 0.3343, 0.5719], ["N", 0.0, 0.5, 0.5568], ["N", 0.1667, 0.8333, 0.5568], ["N", 0.0, 0.0, 0.5568], ["N", 0.1667, 0.3333, 0.5568], ["N", 0.3333, 0.6667, 0.5568], ["N", 0.3333, 0.1667, 0.5568], ["N", 0.5, 0.5, 0.5568], ["N", 0.6667, 0.8333, 0.5568], ["N", 0.5, 0.0, 0.5568], ["N", 0.6667, 0.3333, 0.5568], ["N", 0.8333, 0.6667, 0.5568], ["N", 0.8333, 0.1667, 0.5568], ["Ga", 0.0, 0.5, 0.5129], ["Ga", 0.1667, 0.8333, 0.5129], ["Ga", 0.0, 0.0, 0.5129], ["Ga", 0.1667, 0.3333, 0.5129], ["Ga", 0.3333, 0.6667, 0.5129], ["Ga", 0.3333, 0.1667, 0.5129], ["Ga", 0.5, 0.5, 0.5129], ["Ga", 0.6667, 0.8333, 0.5129], ["Ga", 0.5, 0.0, 0.5129], ["Ga", 0.6667, 0.3333, 0.5129], ["Ga", 0.8333, 0.6667, 0.5129], ["Ga", 0.8333, 0.1667, 0.5129], ["N", 0.1667, 0.6667, 0.4985], ["N", 0.3333, 1.0, 0.4985], ["N", 0.1667, 0.1667, 0.4985], ["N", 0.3333, 0.5, 0.4985], ["N", 0.5, 0.8333, 0.4985], ["N", 0.5, 0.3333, 0.4985], ["N", 0.6667, 0.6667, 0.4985], ["N", 0.8333, 1.0, 0.4985], ["N", 0.6667, 0.1667, 0.4985], ["N", 0.8333, 0.5, 0.4985], ["N", 0.0, 0.8333, 0.4985], ["N", 1.0, 0.3333, 0.4985], ["Ga", 0.1667, 0.6667, 0.4546], ["Ga", 0.3333, 1.0, 0.4546], ["Ga", 0.1667, 0.1667, 0.4546], ["Ga", 0.3333, 0.5, 0.4546], ["Ga", 0.5, 0.8333, 0.4546], ["Ga", 0.5, 0.3333, 0.4546], ["Ga", 0.6667, 0.6667, 0.4546], ["Ga", 0.8333, 1.0, 0.4546], ["Ga", 0.6667, 0.1667, 0.4546], ["Ga", 0.8333, 0.5, 0.4546], ["Ga", 0.0, 0.8333, 0.4546], ["Ga", 1.0, 0.3333, 0.4546], ["N", 0.0, 0.5, 0.4403], ["N", 0.1667, 0.8333, 0.4403], ["N", 0.0, 0.0, 0.4403], ["N", 0.1667, 0.3333, 0.4403], ["N", 0.3333, 0.6667, 0.4403], ["N", 0.3333, 0.1667, 0.4403], ["N", 0.5, 0.5, 0.4403], ["N", 0.6667, 0.8333, 0.4403], ["N", 0.5, 0.0, 0.4403], ["N", 0.6667, 0.3333, 0.4403], ["N", 0.8333, 0.6667, 0.4403], ["N", 0.8333, 0.1667, 0.4403], ["Ga", 0.0, 0.5, 0.3964], ["Ga", 0.1667, 0.8333, 0.3964], ["Ga", 0.0, 0.0, 0.3964], ["Ga", 0.1667, 0.3333, 0.3964], ["Ga", 0.3333, 0.6667, 0.3964], ["Ga", 0.3333, 0.1667, 0.3964], ["Ga", 0.5, 0.5, 0.3964], ["Ga", 0.6667, 0.8333, 0.3964], ["Ga", 0.5, 0.0, 0.3964], ["Ga", 0.6667, 0.3333, 0.3964], ["Ga", 0.8333, 0.6667, 0.3964], ["Ga", 0.8333, 0.1667, 0.3964], ["N", 0.1667, 0.6667, 0.382], ["N", 0.3333, 1.0, 0.382], ["N", 0.1667, 0.1667, 0.382], ["N", 0.3333, 0.5, 0.382], ["N", 0.5, 0.8333, 0.382], ["N", 0.5, 0.3333, 0.382], ["N", 0.6667, 0.6667, 0.382], ["N", 0.8333, 1.0, 0.382], ["N", 0.6667, 0.1667, 0.382], ["N", 0.8333, 0.5, 0.382], ["N", 0.0, 0.8333, 0.382], ["N", 1.0, 0.3333, 0.382], ["H", 0.3333, 1.0, 0.3591], ["H", 0.1667, 0.1667, 0.3591], ["H", 0.3333, 0.5, 0.3591], ["H", 0.5, 0.8333, 0.3591], ["H", 0.6667, 0.6667, 0.3591], ["H", 0.6667, 0.1667, 0.3591], ["H", 0.8333, 0.5, 0.3591], ["H", 0.0, 0.8333, 0.3591], ["H", 1.0, 0.3333, 0.3591], ["Ga", 0.9954, 0.4986, 0.0008], ["Ga", 0.1554, 0.8226, 0.9987], ["Ga", 0.0032, 0.9998, 0.9999], ["Ga", 0.1682, 0.3358, 0.0008], ["Ga", 0.3308, 0.6643, 0.0018], ["Ga", 0.3296, 0.1667, 0.9997], ["Ga", 0.5025, 0.4938, 0.002], ["Ga", 0.6635, 0.8292, 0.9994], ["Ga", 0.4949, 0.995, 0.0017], ["Ga", 0.6546, 0.3229, 0.9981], ["Ga", 0.8262, 0.6666, 0.0014], ["Ga", 0.8337, 0.1684, 1.0], ["N", 0.1636, 0.6636, 0.0148], ["N", 0.3243, 0.9939, 0.0125], ["N", 0.1636, 0.168, 0.0147], ["N", 0.3362, 0.4993, 0.0145], ["N", 0.4984, 0.8308, 0.0152], ["N", 0.4955, 0.3259, 0.0161], ["N", 0.6614, 0.6657, 0.016], ["N", 0.8324, 0.9981, 0.0121], ["N", 0.6647, 0.1628, 0.0143], ["N", 0.824, 0.4947, 0.0125], ["N", 0.9968, 0.8311, 0.0156], ["N", 0.9996, 0.3338, 0.0152], ["Ga", 0.1662, 0.6668, 0.0585], ["Ga", 0.3314, 0.9991, 0.0575], ["Ga", 0.1664, 0.1669, 0.0583], ["Ga", 0.334, 0.4998, 0.0585], ["Ga", 0.5004, 0.8331, 0.0586], ["Ga", 0.4998, 0.3321, 0.0588], ["Ga", 0.6661, 0.6669, 0.0589], ["Ga", 0.8334, 0.9996, 0.0574], ["Ga", 0.667, 0.1669, 0.0581], ["Ga", 0.8314, 0.4988, 0.0575], ["Ga", 0.0001, 0.8333, 0.0586], ["Ga", 0.0002, 0.3334, 0.0585], ["N", 0.0, 0.5, 0.0726], ["N", 0.1667, 0.8333, 0.0726], ["N", 0.0, 0.0, 0.0726], ["N", 0.1667, 0.3333, 0.0726], ["N", 0.3333, 0.6667, 0.0726], ["N", 0.3333, 0.1667, 0.0726], ["N", 0.5, 0.5, 0.0726], ["N", 0.6667, 0.8333, 0.0726], ["N", 0.5, 0.0, 0.0726], ["N", 0.6667, 0.3333, 0.0726], ["N", 0.8333, 0.6667, 0.0726], ["N", 0.8333, 0.1667, 0.0726], ["Ga", 0.0, 0.5, 0.1165], ["Ga", 0.1667, 0.8333, 0.1165], ["Ga", 0.0, 0.0, 0.1165], ["Ga", 0.1667, 0.3333, 0.1165], ["Ga", 0.3333, 0.6667, 0.1165], ["Ga", 0.3333, 0.1667, 0.1165], ["Ga", 0.5, 0.5, 0.1165], ["Ga", 0.6667, 0.8333, 0.1165], ["Ga", 0.5, 0.0, 0.1165], ["Ga", 0.6667, 0.3333, 0.1165], ["Ga", 0.8333, 0.6667, 0.1165], ["Ga", 0.8333, 0.1667, 0.1165], ["N", 0.1667, 0.6667, 0.1309], ["N", 0.3333, 1.0, 0.1309], ["N", 0.1667, 0.1667, 0.1309], ["N", 0.3333, 0.5, 0.1309], ["N", 0.5, 0.8333, 0.1309], ["N", 0.5, 0.3333, 0.1309], ["N", 0.6667, 0.6667, 0.1309], ["N", 0.8333, 1.0, 0.1309], ["N", 0.6667, 0.1667, 0.1309], ["N", 0.8333, 0.5, 0.1309], ["N", 0.0, 0.8333, 0.1309], ["N", 1.0, 0.3333, 0.1309], ["Ga", 0.1667, 0.6667, 0.1748], ["Ga", 0.3333, 1.0, 0.1748], ["Ga", 0.1667, 0.1667, 0.1748], ["Ga", 0.3333, 0.5, 0.1748], ["Ga", 0.5, 0.8333, 0.1748], ["Ga", 0.5, 0.3333, 0.1748], ["Ga", 0.6667, 0.6667, 0.1748], ["Ga", 0.8333, 1.0, 0.1748], ["Ga", 0.6667, 0.1667, 0.1748], ["Ga", 0.8333, 0.5, 0.1748], ["Ga", 0.0, 0.8333, 0.1748], ["Ga", 1.0, 0.3333, 0.1748], ["N", 0.0, 0.5, 0.1891], ["N", 0.1667, 0.8333, 0.1891], ["N", 0.0, 0.0, 0.1891], ["N", 0.1667, 0.3333, 0.1891], ["N", 0.3333, 0.6667, 0.1891], ["N", 0.3333, 0.1667, 0.1891], ["N", 0.5, 0.5, 0.1891], ["N", 0.6667, 0.8333, 0.1891], ["N", 0.5, 0.0, 0.1891], ["N", 0.6667, 0.3333, 0.1891], ["N", 0.8333, 0.6667, 0.1891], ["N", 0.8333, 0.1667, 0.1891], ["Ga", 0.0, 0.5, 0.233], ["Ga", 0.1667, 0.8333, 0.233], ["Ga", 0.0, 0.0, 0.233], ["Ga", 0.1667, 0.3333, 0.233], ["Ga", 0.3333, 0.6667, 0.233], ["Ga", 0.3333, 0.1667, 0.233], ["Ga", 0.5, 0.5, 0.233], ["Ga", 0.6667, 0.8333, 0.233], ["Ga", 0.5, 0.0, 0.233], ["Ga", 0.6667, 0.3333, 0.233], ["Ga", 0.8333, 0.6667, 0.233], ["Ga", 0.8333, 0.1667, 0.233], ["N", 0.1667, 0.6667, 0.2474], ["N", 0.3333, 1.0, 0.2474], ["N", 0.1667, 0.1667, 0.2474], ["N", 0.3333, 0.5, 0.2474], ["N", 0.5, 0.8333, 0.2474], ["N", 0.5, 0.3333, 0.2474], ["N", 0.6667, 0.6667, 0.2474], ["N", 0.8333, 1.0, 0.2474], ["N", 0.6667, 0.1667, 0.2474], ["N", 0.8333, 0.5, 0.2474], ["N", 0.0, 0.8333, 0.2474], ["N", 1.0, 0.3333, 0.2474], ["H", 0.3333, 1.0, 0.2703], ["H", 0.1667, 0.1667, 0.2703], ["H", 0.3333, 0.5, 0.2703], ["H", 0.5, 0.8333, 0.2703], ["H", 0.6667, 0.6667, 0.2703], ["H", 0.6667, 0.1667, 0.2703], ["H", 0.8333, 0.5, 0.2703], ["H", 0.0, 0.8333, 0.2703], ["H", 1.0, 0.3333, 0.2703], ["O", 0.0855, 0.4169, 0.8618], ["Be", 0.1863, 0.101, 0.9424], ["O", 0.1651, 0.4973, 0.9105], ["Al", 0.789, 0.8012, 0.884], ["Be", 0.4824, 0.6838, 0.8917], ["O", 0.7085, 0.4514, 0.8777], ["O", 0.3397, 0.3021, 0.7159], ["Al", 0.2921, 0.524, 0.9372], ["Be", 0.2009, 0.9745, 0.7488], ["Be", 0.4572, 0.3257, 0.8347], ["O", 0.7387, 0.6562, 0.909], ["Al", 0.0414, 0.3961, 0.8243], ["Be", 0.1274, 0.6833, 0.8318], ["O", 0.702, 0.2052, 0.7679], ["Be", 0.5745, 0.8812, 0.8202], ["Be", 0.1698, 0.3713, 0.6999], ["O", 0.0684, 0.2578, 0.8096], ["O", 0.3702, 0.789, 0.7186], ["O", 0.84, 0.7861, 0.775], ["O", 0.7341, 0.0872, 0.7184], ["O", 0.0462, 0.7559, 0.8209], ["Be", 0.2384, 0.162, 0.8421], ["Be", 0.7833, 0.9836, 0.7391], ["Be", 0.0895, 0.8443, 0.7914], ["O", 0.6688, 0.0402, 0.8156], ["O", 0.966, 0.6194, 0.9089], ["O", 0.1816, 0.7056, 0.8681], ["Be", 0.0705, 0.6721, 0.6875], ["Be", 0.0038, 0.1416, 0.8354], ["Al", 0.7933, 0.4644, 0.6896], ["O", 0.1533, 0.0086, 0.7183], ["Be", 0.8099, 0.5665, 0.8991], ["O", 0.3362, 0.6758, 0.9599], ["O", 0.3685, 0.1956, 0.8617], ["O", 0.5858, 0.6684, 0.7], ["Al", 0.0346, 0.2479, 0.7627], ["O", 0.8537, 0.1491, 0.6713], ["O", 0.0962, 0.9895, 0.7896], ["O", 0.5318, 0.5568, 0.7534], ["Be", 0.0697, 0.7145, 0.735], ["O", 0.22, 0.3346, 0.7654], ["O", 0.5548, 0.3488, 0.7666], ["O", 0.4942, 0.4785, 0.8534], ["O", 0.0996, 0.5918, 0.725], ["O", 0.8211, 0.7204, 0.9622], ["Be", 0.6391, 0.4256, 0.7957], ["Be", 0.0679, 0.0068, 0.8852], ["O", 0.1399, 0.5756, 0.8127], ["Al", 0.4622, 0.8241, 0.7526], ["O", 0.4636, 0.5895, 0.9211], ["Al", 0.6433, 0.6622, 0.8368], ["Be", 0.6339, 0.5632, 0.6891], ["O", 0.501, 0.9779, 0.9602], ["O", 0.4729, 0.4735, 0.6693], ["Be", 0.3407, 0.2072, 0.8962], ["Be", 0.8116, 0.1832, 0.9271], ["O", 0.1671, 0.3759, 0.9598], ["Be", 0.6245, 0.0712, 0.786], ["Be", 0.3872, 0.068, 0.8514], ["O", 0.3304, 0.6541, 0.7658], ["Be", 0.5788, 0.1273, 0.9454], ["O", 0.4336, 0.0016, 0.8758], ["O", 0.3314, 0.099, 0.7626], ["O", 0.5888, 0.2613, 0.9592], ["Be", 0.9786, 0.8257, 0.955], ["Be", 0.1978, 0.5599, 0.8766], ["O", 0.8169, 0.5085, 0.7825], ["O", 0.9685, 0.5314, 0.67], ["O", 0.298, 0.5131, 0.7139], ["O", 0.684, 0.2029, 0.8618], ["O", 0.2114, 0.7895, 0.6708], ["O", 0.0003, 0.4907, 0.959], ["Be", 0.0198, 0.6207, 0.9417], ["Be", 0.2756, 0.5904, 0.7972], ["O", 0.1941, 0.1043, 0.9081], ["Be", 0.3388, 0.7796, 0.6849], ["Al", 0.6457, 0.7155, 0.7751], ["O", 0.8745, 0.1196, 0.8517], ["O", 0.6255, 0.7979, 0.9575], ["Al", 0.8335, 0.3609, 0.7838], ["O", 0.5384, 0.0263, 0.6708], ["Be", 0.4791, 0.203, 0.7525], ["Be", 0.075, 0.7346, 0.8876], ["Be", 0.7681, 0.1654, 0.8379], ["O", 0.5963, 0.3347, 0.8252], ["O", 0.473, 0.952, 0.7773], ["O", 0.9362, 0.2271, 0.9059], ["Be", 0.2685, 0.1459, 0.7074], ["Al", 0.5199, 0.1697, 0.6848], ["Be", 0.2413, 0.3349, 0.8007], ["Be", 0.9519, 0.9506, 0.7748], ["O", 0.2018, 0.3177, 0.6706], ["O", 0.4692, 0.3324, 0.9102], ["Al", 0.6392, 0.6463, 0.9423], ["O", 0.6195, 0.7491, 0.8712], ["O", 0.7641, 0.5955, 0.6675], ["O", 0.3149, 0.4892, 0.8142], ["Be", 0.0149, 0.3573, 0.9535], ["Be", 0.9917, 0.4264, 0.7315], ["Al", 0.3601, 0.4374, 0.7419], ["Be", 0.023, 0.8958, 0.7001], ["Be", 0.592, 0.1062, 0.8859], ["Be", 0.6873, 0.3381, 0.8527], ["O", 0.6352, 0.8508, 0.753], ["Be", 0.561, 0.4355, 0.8846], ["O", 0.697, 0.8993, 0.6699], ["O", 0.5486, 0.4828, 0.9624], ["O", 0.0506, 0.9879, 0.9598], ["Be", 0.2605, 0.6306, 0.7317], ["O", 0.8698, 0.216, 0.9597], ["O", 0.9838, 0.3784, 0.7661], ["Be", 0.483, 0.3221, 0.9462], ["O", 0.6738, 0.4844, 0.714], ["O", 0.0807, 0.7647, 0.9591], ["Be", 0.3518, 0.3324, 0.6808], ["O", 0.0924, 0.0922, 0.8527], ["O", 0.3282, 0.0161, 0.8194], ["O", 0.9903, 0.9675, 0.6701], ["O", 0.3779, 0.6798, 0.6678], ["O", 0.1352, 0.8173, 0.7607], ["Be", 0.0481, 0.365, 0.8937], ["Be", 0.8758, 0.2294, 0.7035], ["O", 0.3252, 0.2014, 0.9594], ["O", 0.0561, 0.8552, 0.877], ["O", 0.6589, 0.1238, 0.9177], ["O", 0.8602, 0.3255, 0.8209], ["Al", 0.4859, 0.8239, 0.9432], ["O", 0.8254, 0.7513, 0.8484], ["Be", 0.3773, 0.5227, 0.8455], ["Be", 0.6835, 0.0325, 0.6834], ["Be", 0.9016, 0.101, 0.8843], ["O", 0.4186, 0.8363, 0.8302], ["Be", 0.6928, 0.2011, 0.7325], ["Be", 0.3968, 0.9332, 0.8078], ["O", 0.9065, 0.9699, 0.8955], ["Be", 0.6038, 0.4665, 0.7438], ["O", 0.0037, 0.7443, 0.7069], ["O", 0.4566, 0.81, 0.9045], ["O", 0.032, 0.2998, 0.7184], ["O", 0.917, 0.0642, 0.7625], ["Be", 0.2741, 0.0971, 0.7945], ["Be", 0.8744, 0.9973, 0.6818], ["Al", 0.3788, 0.8188, 0.8695], ["O", 0.3612, 0.1744, 0.6733], ["O", 0.6644, 0.5822, 0.8032], ["O", 0.3101, 0.2462, 0.8133], ["O", 0.837, 0.9199, 0.7132], ["Be", 0.6962, 0.8138, 0.6989], ["O", 0.6654, 0.3131, 0.6678], ["O", 0.356, 0.6188, 0.8674], ["Be", 0.8159, 0.6437, 0.7894], ["Be", 0.434, 0.5981, 0.6876], ["Be", 0.9819, 0.8036, 0.846], ["O", 0.8346, 0.35, 0.7152], ["O", 0.5401, 0.1733, 0.723], ["O", 0.6006, 0.7615, 0.811]]}, "structure_after_r2scan": {"lattice_angstrom": [[9.567, 5.524, 0.0], [-9.567, 5.524, 0.0], [0.0, 0.0, 44.578]], "sites_fractional": [["Ga", 0.9986, 0.5058, 0.6303], ["Ga", 0.1758, 0.827, 0.6313], ["Ga", 0.0048, 0.9936, 0.6294], ["Ga", 0.1715, 0.3334, 0.6302], ["Ga", 0.3386, 0.6656, 0.6277], ["Ga", 0.3355, 0.1659, 0.6296], ["Ga", 0.5024, 0.5006, 0.6282], ["Ga", 0.6703, 0.8417, 0.6294], ["Ga", 0.5085, 0.0034, 0.6287], ["Ga", 0.6709, 0.3342, 0.6267], ["Ga", 0.8285, 0.661, 0.63], ["Ga", 0.8429, 0.1696, 0.6294], ["N", 0.1699, 0.6626, 0.6145], ["N", 0.3373, 0.9999, 0.6164], ["N", 0.1694, 0.1644, 0.6156], ["N", 0.3349, 0.4978, 0.614], ["N", 0.5039, 0.8374, 0.6142], ["N", 0.5009, 0.3318, 0.6145], ["N", 0.6665, 0.6726, 0.6152], ["N", 0.8417, 0.0026, 0.6145], ["N", 0.6751, 0.1677, 0.6142], ["N", 0.8337, 0.4997, 0.6132], ["N", 0.005, 0.8255, 0.6167], ["N", 0.0064, 0.3394, 0.6168], ["Ga", 0.1665, 0.6658, 0.5712], ["Ga", 0.3335, 0.9996, 0.5717], ["Ga", 0.1669, 0.1664, 0.5715], ["Ga", 0.3331, 0.4995, 0.5709], ["Ga", 0.5009, 0.834, 0.5708], ["Ga", 0.4998, 0.3331, 0.5709], ["Ga", 0.6668, 0.668, 0.5714], ["Ga", 0.8344, 0.0003, 0.5712], ["Ga", 0.6681, 0.1666, 0.5709], ["Ga", 0.8339, 0.5003, 0.5705], ["Ga", 0.0007, 0.8315, 0.5722], ["Ga", 0.0011, 0.3348, 0.572], ["N", 0.0, 0.5, 0.5568], ["N", 0.1667, 0.8333, 0.5568], ["N", 0.0, 0.0, 0.5568], ["N", 0.1667, 0.3333, 0.5568], ["N", 0.3333, 0.6667, 0.5568], ["N", 0.3333, 0.1667, 0.5568], ["N", 0.5, 0.5, 0.5568], ["N", 0.6667, 0.8333, 0.5568], ["N", 0.5, 0.0, 0.5568], ["N", 0.6667, 0.3333, 0.5568], ["N", 0.8333, 0.6667, 0.5568], ["N", 0.8333, 0.1667, 0.5568], ["Ga", 0.0, 0.5, 0.5129], ["Ga", 0.1667, 0.8333, 0.5129], ["Ga", 0.0, 0.0, 0.5129], ["Ga", 0.1667, 0.3333, 0.5129], ["Ga", 0.3333, 0.6667, 0.5129], ["Ga", 0.3333, 0.1667, 0.5129], ["Ga", 0.5, 0.5, 0.5129], ["Ga", 0.6667, 0.8333, 0.5129], ["Ga", 0.5, 0.0, 0.5129], ["Ga", 0.6667, 0.3333, 0.5129], ["Ga", 0.8333, 0.6667, 0.5129], ["Ga", 0.8333, 0.1667, 0.5129], ["N", 0.1667, 0.6667, 0.4985], ["N", 0.3333, 1.0, 0.4985], ["N", 0.1667, 0.1667, 0.4985], ["N", 0.3333, 0.5, 0.4985], ["N", 0.5, 0.8333, 0.4985], ["N", 0.5, 0.3333, 0.4985], ["N", 0.6667, 0.6667, 0.4985], ["N", 0.8333, 1.0, 0.4985], ["N", 0.6667, 0.1667, 0.4985], ["N", 0.8333, 0.5, 0.4985], ["N", 0.0, 0.8333, 0.4985], ["N", 1.0, 0.3333, 0.4985], ["Ga", 0.1667, 0.6667, 0.4546], ["Ga", 0.3333, 1.0, 0.4546], ["Ga", 0.1667, 0.1667, 0.4546], ["Ga", 0.3333, 0.5, 0.4546], ["Ga", 0.5, 0.8333, 0.4546], ["Ga", 0.5, 0.3333, 0.4546], ["Ga", 0.6667, 0.6667, 0.4546], ["Ga", 0.8333, 1.0, 0.4546], ["Ga", 0.6667, 0.1667, 0.4546], ["Ga", 0.8333, 0.5, 0.4546], ["Ga", 0.0, 0.8333, 0.4546], ["Ga", 1.0, 0.3333, 0.4546], ["N", 0.0, 0.5, 0.4403], ["N", 0.1667, 0.8333, 0.4403], ["N", 0.0, 0.0, 0.4403], ["N", 0.1667, 0.3333, 0.4403], ["N", 0.3333, 0.6667, 0.4403], ["N", 0.3333, 0.1667, 0.4403], ["N", 0.5, 0.5, 0.4403], ["N", 0.6667, 0.8333, 0.4403], ["N", 0.5, 0.0, 0.4403], ["N", 0.6667, 0.3333, 0.4403], ["N", 0.8333, 0.6667, 0.4403], ["N", 0.8333, 0.1667, 0.4403], ["Ga", 0.0, 0.5, 0.3964], ["Ga", 0.1667, 0.8333, 0.3964], ["Ga", 0.0, 0.0, 0.3964], ["Ga", 0.1667, 0.3333, 0.3964], ["Ga", 0.3333, 0.6667, 0.3964], ["Ga", 0.3333, 0.1667, 0.3964], ["Ga", 0.5, 0.5, 0.3964], ["Ga", 0.6667, 0.8333, 0.3964], ["Ga", 0.5, 0.0, 0.3964], ["Ga", 0.6667, 0.3333, 0.3964], ["Ga", 0.8333, 0.6667, 0.3964], ["Ga", 0.8333, 0.1667, 0.3964], ["N", 0.1667, 0.6667, 0.382], ["N", 0.3333, 1.0, 0.382], ["N", 0.1667, 0.1667, 0.382], ["N", 0.3333, 0.5, 0.382], ["N", 0.5, 0.8333, 0.382], ["N", 0.5, 0.3333, 0.382], ["N", 0.6667, 0.6667, 0.382], ["N", 0.8333, 1.0, 0.382], ["N", 0.6667, 0.1667, 0.382], ["N", 0.8333, 0.5, 0.382], ["N", 0.0, 0.8333, 0.382], ["N", 1.0, 0.3333, 0.382], ["H", 0.3333, 1.0, 0.3591], ["H", 0.1667, 0.1667, 0.3591], ["H", 0.3333, 0.5, 0.3591], ["H", 0.5, 0.8333, 0.3591], ["H", 0.6667, 0.6667, 0.3591], ["H", 0.6667, 0.1667, 0.3591], ["H", 0.8333, 0.5, 0.3591], ["H", 0.0, 0.8333, 0.3591], ["H", 1.0, 0.3333, 0.3591], ["Ga", 0.9947, 0.5, 0.0006], ["Ga", 0.1551, 0.8239, 0.9986], ["Ga", 0.0032, 0.0014, 0.9997], ["Ga", 0.1682, 0.338, 0.0003], ["Ga", 0.3308, 0.6667, 0.0018], ["Ga", 0.3295, 0.1688, 0.9995], ["Ga", 0.5025, 0.496, 0.0018], ["Ga", 0.6631, 0.8311, 0.9994], ["Ga", 0.4947, 0.9971, 0.0017], ["Ga", 0.6545, 0.325, 0.9981], ["Ga", 0.8259, 0.6685, 0.0013], ["Ga", 0.8334, 0.1699, 1.0], ["N", 0.163, 0.6647, 0.0147], ["N", 0.3241, 0.9957, 0.0125], ["N", 0.1636, 0.1701, 0.0145], ["N", 0.336, 0.5014, 0.0143], ["N", 0.4984, 0.8329, 0.0152], ["N", 0.4956, 0.3281, 0.016], ["N", 0.6613, 0.6677, 0.016], ["N", 0.8325, 0.9997, 0.0122], ["N", 0.6645, 0.1647, 0.0142], ["N", 0.8239, 0.4965, 0.0126], ["N", 0.997, 0.8327, 0.0156], ["N", 0.9997, 0.3356, 0.015], ["Ga", 0.166, 0.6668, 0.0584], ["Ga", 0.3312, 0.9992, 0.0574], ["Ga", 0.1663, 0.1673, 0.0581], ["Ga", 0.3339, 0.4999, 0.0583], ["Ga", 0.5004, 0.8333, 0.0586], ["Ga", 0.4997, 0.3324, 0.0587], ["Ga", 0.6661, 0.6671, 0.0588], ["Ga", 0.8334, 0.9998, 0.0573], ["Ga", 0.6669, 0.1671, 0.058], ["Ga", 0.8313, 0.499, 0.0574], ["Ga", 0.0, 0.8335, 0.0585], ["Ga", 0.0003, 0.3337, 0.0583], ["N", 0.0, 0.5, 0.0726], ["N", 0.1667, 0.8333, 0.0726], ["N", 0.0, 0.0, 0.0726], ["N", 0.1667, 0.3333, 0.0726], ["N", 0.3333, 0.6667, 0.0726], ["N", 0.3333, 0.1667, 0.0726], ["N", 0.5, 0.5, 0.0726], ["N", 0.6667, 0.8333, 0.0726], ["N", 0.5, 0.0, 0.0726], ["N", 0.6667, 0.3333, 0.0726], ["N", 0.8333, 0.6667, 0.0726], ["N", 0.8333, 0.1667, 0.0726], ["Ga", 0.0, 0.5, 0.1165], ["Ga", 0.1667, 0.8333, 0.1165], ["Ga", 0.0, 0.0, 0.1165], ["Ga", 0.1667, 0.3333, 0.1165], ["Ga", 0.3333, 0.6667, 0.1165], ["Ga", 0.3333, 0.1667, 0.1165], ["Ga", 0.5, 0.5, 0.1165], ["Ga", 0.6667, 0.8333, 0.1165], ["Ga", 0.5, 0.0, 0.1165], ["Ga", 0.6667, 0.3333, 0.1165], ["Ga", 0.8333, 0.6667, 0.1165], ["Ga", 0.8333, 0.1667, 0.1165], ["N", 0.1667, 0.6667, 0.1309], ["N", 0.3333, 1.0, 0.1309], ["N", 0.1667, 0.1667, 0.1309], ["N", 0.3333, 0.5, 0.1309], ["N", 0.5, 0.8333, 0.1309], ["N", 0.5, 0.3333, 0.1309], ["N", 0.6667, 0.6667, 0.1309], ["N", 0.8333, 1.0, 0.1309], ["N", 0.6667, 0.1667, 0.1309], ["N", 0.8333, 0.5, 0.1309], ["N", 0.0, 0.8333, 0.1309], ["N", 1.0, 0.3333, 0.1309], ["Ga", 0.1667, 0.6667, 0.1748], ["Ga", 0.3333, 1.0, 0.1748], ["Ga", 0.1667, 0.1667, 0.1748], ["Ga", 0.3333, 0.5, 0.1748], ["Ga", 0.5, 0.8333, 0.1748], ["Ga", 0.5, 0.3333, 0.1748], ["Ga", 0.6667, 0.6667, 0.1748], ["Ga", 0.8333, 1.0, 0.1748], ["Ga", 0.6667, 0.1667, 0.1748], ["Ga", 0.8333, 0.5, 0.1748], ["Ga", 0.0, 0.8333, 0.1748], ["Ga", 1.0, 0.3333, 0.1748], ["N", 0.0, 0.5, 0.1891], ["N", 0.1667, 0.8333, 0.1891], ["N", 0.0, 0.0, 0.1891], ["N", 0.1667, 0.3333, 0.1891], ["N", 0.3333, 0.6667, 0.1891], ["N", 0.3333, 0.1667, 0.1891], ["N", 0.5, 0.5, 0.1891], ["N", 0.6667, 0.8333, 0.1891], ["N", 0.5, 0.0, 0.1891], ["N", 0.6667, 0.3333, 0.1891], ["N", 0.8333, 0.6667, 0.1891], ["N", 0.8333, 0.1667, 0.1891], ["Ga", 0.0, 0.5, 0.233], ["Ga", 0.1667, 0.8333, 0.233], ["Ga", 0.0, 0.0, 0.233], ["Ga", 0.1667, 0.3333, 0.233], ["Ga", 0.3333, 0.6667, 0.233], ["Ga", 0.3333, 0.1667, 0.233], ["Ga", 0.5, 0.5, 0.233], ["Ga", 0.6667, 0.8333, 0.233], ["Ga", 0.5, 0.0, 0.233], ["Ga", 0.6667, 0.3333, 0.233], ["Ga", 0.8333, 0.6667, 0.233], ["Ga", 0.8333, 0.1667, 0.233], ["N", 0.1667, 0.6667, 0.2474], ["N", 0.3333, 1.0, 0.2474], ["N", 0.1667, 0.1667, 0.2474], ["N", 0.3333, 0.5, 0.2474], ["N", 0.5, 0.8333, 0.2474], ["N", 0.5, 0.3333, 0.2474], ["N", 0.6667, 0.6667, 0.2474], ["N", 0.8333, 1.0, 0.2474], ["N", 0.6667, 0.1667, 0.2474], ["N", 0.8333, 0.5, 0.2474], ["N", 0.0, 0.8333, 0.2474], ["N", 1.0, 0.3333, 0.2474], ["H", 0.3333, 1.0, 0.2703], ["H", 0.1667, 0.1667, 0.2703], ["H", 0.3333, 0.5, 0.2703], ["H", 0.5, 0.8333, 0.2703], ["H", 0.6667, 0.6667, 0.2703], ["H", 0.6667, 0.1667, 0.2703], ["H", 0.8333, 0.5, 0.2703], ["H", 0.0, 0.8333, 0.2703], ["H", 1.0, 0.3333, 0.2703], ["O", 0.0845, 0.4283, 0.8618], ["Be", 0.1854, 0.1053, 0.9424], ["O", 0.1653, 0.5085, 0.9105], ["Al", 0.7879, 0.8127, 0.884], ["Be", 0.4809, 0.693, 0.8915], ["O", 0.7062, 0.4612, 0.8777], ["O", 0.3401, 0.3109, 0.7161], ["Al", 0.2911, 0.5308, 0.937], ["Be", 0.1957, 0.9848, 0.7495], ["Be", 0.4559, 0.3375, 0.8344], ["O", 0.7396, 0.6681, 0.9089], ["Al", 0.0397, 0.4068, 0.8244], ["Be", 0.1269, 0.695, 0.832], ["O", 0.7011, 0.2155, 0.7679], ["Be", 0.5723, 0.8912, 0.8203], ["Be", 0.1682, 0.3789, 0.7], ["O", 0.0661, 0.2682, 0.8097], ["O", 0.3693, 0.7962, 0.7185], ["O", 0.837, 0.7964, 0.7751], ["O", 0.7322, 0.0964, 0.7183], ["O", 0.0474, 0.7693, 0.8213], ["Be", 0.2373, 0.172, 0.842], ["Be", 0.7808, 0.9929, 0.7391], ["Be", 0.0881, 0.8545, 0.7915], ["O", 0.6671, 0.0503, 0.8157], ["O", 0.9638, 0.6256, 0.909], ["O", 0.1801, 0.7162, 0.8684], ["Be", 0.0695, 0.6788, 0.6878], ["Be", 0.0023, 0.1518, 0.8354], ["Al", 0.7923, 0.4723, 0.6897], ["O", 0.15, 0.0173, 0.7185], ["Be", 0.808, 0.5758, 0.8991], ["O", 0.3367, 0.6814, 0.9601], ["O", 0.3673, 0.2061, 0.8617], ["O", 0.5847, 0.676, 0.6997], ["Al", 0.0324, 0.2577, 0.763], ["O", 0.8533, 0.1563, 0.6714], ["O", 0.0953, 0.9998, 0.7886], ["O", 0.5303, 0.5662, 0.7534], ["Be", 0.0693, 0.7239, 0.7351], ["O", 0.2179, 0.343, 0.7654], ["O", 0.5527, 0.3582, 0.7666], ["O", 0.4917, 0.4887, 0.8535], ["O", 0.099, 0.6008, 0.7248], ["O", 0.8203, 0.7222, 0.9623], ["Be", 0.6373, 0.4357, 0.7957], ["Be", 0.0662, 0.0163, 0.8854], ["O", 0.1376, 0.5865, 0.8129], ["Al", 0.4595, 0.834, 0.7527], ["O", 0.4627, 0.598, 0.9209], ["Al", 0.6419, 0.6733, 0.8369], ["Be", 0.6325, 0.5702, 0.689], ["O", 0.5015, 0.9831, 0.9602], ["O", 0.4729, 0.4791, 0.6693], ["Be", 0.3396, 0.2153, 0.8962], ["Be", 0.8108, 0.1887, 0.9273], ["O", 0.1668, 0.3806, 0.9594], ["Be", 0.6239, 0.0812, 0.7859], ["Be", 0.3873, 0.0798, 0.8514], ["O", 0.3281, 0.664, 0.7659], ["Be", 0.5785, 0.1325, 0.9454], ["O", 0.4321, 0.0122, 0.876], ["O", 0.33, 0.1095, 0.7623], ["O", 0.5892, 0.2669, 0.9591], ["Be", 0.9779, 0.8273, 0.9549], ["Be", 0.1973, 0.5711, 0.8766], ["O", 0.8146, 0.5188, 0.7824], ["O", 0.9678, 0.5384, 0.67], ["O", 0.2966, 0.5208, 0.714], ["O", 0.682, 0.2135, 0.8619], ["O", 0.2099, 0.7954, 0.671], ["O", 0.9973, 0.4914, 0.9587], ["Be", 0.0191, 0.6227, 0.9415], ["Be", 0.2729, 0.6011, 0.7973], ["O", 0.193, 0.1128, 0.9081], ["Be", 0.3365, 0.7849, 0.685], ["Al", 0.6422, 0.725, 0.7753], ["O", 0.874, 0.1318, 0.8518], ["O", 0.625, 0.8025, 0.9576], ["Al", 0.8325, 0.372, 0.7838], ["O", 0.5385, 0.0347, 0.6707], ["Be", 0.4782, 0.2128, 0.7525], ["Be", 0.0728, 0.7432, 0.8879], ["Be", 0.7665, 0.1761, 0.8379], ["O", 0.5944, 0.3449, 0.8252], ["O", 0.4718, 0.963, 0.7773], ["O", 0.937, 0.2397, 0.9062], ["Be", 0.2675, 0.1544, 0.7083], ["Al", 0.5192, 0.1775, 0.685], ["Be", 0.2386, 0.3448, 0.8007], ["Be", 0.9488, 0.9604, 0.7747], ["O", 0.2014, 0.3253, 0.6708], ["O", 0.468, 0.3396, 0.9102], ["Al", 0.638, 0.6518, 0.942], ["O", 0.6183, 0.7603, 0.8713], ["O", 0.7628, 0.6018, 0.6674], ["O", 0.3114, 0.4991, 0.8142], ["Be", 0.0131, 0.3584, 0.9532], ["Be", 0.9906, 0.4352, 0.7314], ["Al", 0.3587, 0.4456, 0.7421], ["Be", 0.0218, 0.9033, 0.7002], ["Be", 0.591, 0.1156, 0.8859], ["Be", 0.6856, 0.3487, 0.8526], ["O", 0.6323, 0.8605, 0.7531], ["Be", 0.5576, 0.4433, 0.8844], ["O", 0.6956, 0.9065, 0.6697], ["O", 0.5465, 0.4879, 0.962], ["O", 0.0505, 0.9898, 0.9597], ["Be", 0.2595, 0.6387, 0.7318], ["O", 0.8688, 0.217, 0.9598], ["O", 0.9826, 0.3889, 0.766], ["Be", 0.4823, 0.3276, 0.946], ["O", 0.6728, 0.4928, 0.7141], ["O", 0.0803, 0.7665, 0.9591], ["Be", 0.3514, 0.339, 0.681], ["O", 0.0909, 0.1013, 0.8526], ["O", 0.3288, 0.0296, 0.8194], ["O", 0.9874, 0.9724, 0.6701], ["O", 0.3753, 0.6849, 0.6678], ["O", 0.1341, 0.8265, 0.7608], ["Be", 0.0471, 0.3779, 0.8936], ["Be", 0.8743, 0.2371, 0.7035], ["O", 0.3248, 0.2044, 0.9594], ["O", 0.0518, 0.8631, 0.8777], ["O", 0.6587, 0.1299, 0.9176], ["O", 0.8588, 0.3369, 0.8208], ["Al", 0.4859, 0.8294, 0.943], ["O", 0.8242, 0.7629, 0.8484], ["Be", 0.3748, 0.5328, 0.8454], ["Be", 0.6823, 0.0408, 0.6833], ["Be", 0.9011, 0.1132, 0.8843], ["O", 0.4162, 0.8476, 0.8303], ["Be", 0.6919, 0.2105, 0.7326], ["Be", 0.3961, 0.9455, 0.8078], ["O", 0.9047, 0.982, 0.8955], ["Be", 0.6031, 0.4762, 0.7439], ["O", 0.0025, 0.7521, 0.7069], ["O", 0.4547, 0.8188, 0.9046], ["O", 0.0303, 0.3091, 0.7183], ["O", 0.9143, 0.0744, 0.7624], ["Be", 0.274, 0.1092, 0.7944], ["Be", 0.8725, 0.0038, 0.6818], ["Al", 0.3774, 0.8297, 0.8696], ["O", 0.3606, 0.1816, 0.6734], ["O", 0.6615, 0.5919, 0.8034], ["O", 0.3084, 0.257, 0.8132], ["O", 0.8342, 0.9287, 0.7133], ["Be", 0.6941, 0.8218, 0.6989], ["O", 0.6652, 0.3199, 0.6679], ["O", 0.3546, 0.6293, 0.8673], ["Be", 0.8122, 0.6533, 0.7892], ["Be", 0.4324, 0.606, 0.6879], ["Be", 0.9809, 0.815, 0.8462], ["O", 0.8335, 0.3587, 0.7152], ["O", 0.5392, 0.1826, 0.723], ["O", 0.5965, 0.7705, 0.8111]]}, "definitions": "The barrier for holes is the channel's valence edge less the insulator's, and that for electrons is the insulator's conduction edge less the channel's. By our own rule, the glass's valence edge passes over one filled level for every 20 anions, which in oxides usually puts it 0.2 to 0.7 eV under the highest, and with nitrogen can put it further. Its conduction edge passes over up to as many empty levels that are spread over fewer than ten atoms.", "run_times": ["r²SCAN and HSE06 on the channel's crystal (4 atoms): 11 s on 16 vCPUs (Intel Xeon).", "melt, quench and vibrations of the glass with PET-MAD, 6 runs (147 atoms): 2,526 to 6,368 s each on 4 vCPUs (AMD EPYC).", "r²SCAN relaxation of the glass in the DFT code, 6 runs (147 atoms): 114 to 233 s each on 16 vCPUs (AMD EPYC).", "levels of the glass in the DFT code, once with HSE06 and twice with dielectric-dependent PBE0, 6 runs (147 atoms): 139 to 283 s each on 16 vCPUs (AMD EPYC, Intel Xeon).", "melt and quench of the insulator on the channel with PET-MAD, 10 runs (324 atoms): 936 to 5,584 s each on 16 vCPUs (AMD EPYC, Intel Xeon).", "r²SCAN relaxation of the stack in the DFT code, 10 runs (414 atoms): 238 to 607 s each on 16 vCPUs (AMD EPYC, Intel Xeon)."]}